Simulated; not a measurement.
{"formula": "Pd8AlGe2", "space_group": "C2/m", "property": "optical response and colour of a metal", "method": {"name": "r²SCAN", "program": "dft", "known_error": "In our tests on 21 metals, its reflectance near 633 nm missed the measured one by 4 percentage points in the median, but by 19 to 28 in copper, TiN and AuAl₂, and in an earlier test by 38 in VN."}, "notes": ["The spectrum is that of independent particles, without local fields or spin–orbit coupling. The free electrons' damping isn't calculated, but taken as 0.1 eV. The transitions between bands are smeared by 0.1 eV, and their lifetimes, which would smooth peaks and dips, are left out.", "A reflectance is a flat surface's at normal incidence, and the colour is that of its mirror reflection in daylight. They and ε are means over polarisations. The film is free-standing and has that mean ε, and the sunlight is AM1.5G. The sphere is far smaller than the wavelength, and a value for a range is a mean over photon energy.", "The lowest plasmon is taken as the first energy at which ε₁ rises through zero with an ε₂ under 2, or under 5 if that zero is sharp."], "structure": {"cell": {"a": 14.217, "b": 4.094, "c": 6.066, "beta": 111.08}, "sites": [["Pd", "4i", 0.0944, 0, 0.4595], ["Pd", "4i", 0.1722, 0, 0.9538], ["Pd", "4i", 0.314, 0, 0.7199], ["Pd", "4i", 0.4716, 0, 0.2161], ["Al", "2a", 0, 0, 0], ["Ge", "4i", 0.3189, 0, 0.3194]], "relaxed_in": "r²SCAN", "starting_structure": "a calculated one from the Alexandria database"}, "values": {"unscreened_plasma_energy_of_free_electrons_eV": 4.8, "least_unscreened_plasma_energy_over_polarisations_eV": 4.27, "polarisation_of_plasmon_and_onset": "in the direction in which the crystal conducts best", "lowest_plasmon_eV": null, "interband_onset_eV": null, "reflectance_percent": {"450 nm": 53, "550 nm": 55, "633 nm": 57, "650 nm": 56}, "permittivity_at_633_nm": {"ε1": -3.7, "ε2": 18}, "interband_ε2": {"0.5 eV": 79, "0.75 eV": 47, "1 eV": 29, "1.25 eV": 20, "1.5 eV": 20, "2 eV": 18, "3 eV": 10, "5 eV": 6.5}, "plasmonic_quality_−ε1/ε2_at_633_nm": 0.2, "colour_CIELAB": {"L*": 79, "a*": 1, "b*": 3, "C*": 3}, "sunlight_absorbed_by_an_opaque_piece_percent": 38, "daylight_through_a_10_nm_film_percent": 27, "width_of_hyperbolic_range_eV": 0.0, "absorption_of_a_small_sphere_in_water_um2_per_um3": {"400 to 700 nm": 19, "700 to 1350 nm": 5.9}, "mean_interband_ε2_from_800_to_2500_nm": 35}, "ground_state": {"method": "r²SCAN", "program": "dft", "energy_above_hull_meV_per_atom": 37, "magnetic_order": "none"}, "notes_on_the_results": {"notes": ["The free electrons' plasma energy is 4.80 eV (5.2 along b, 4.9 perpendicular to the ab plane and 4.3 along a). The plasmon is given for light polarised in the direction in which the crystal conducts best. That polarisation's ε₁ first rises through zero at 4.26 eV, but with an ε₂ of 6.9 that is too damped to count as a plasmon. That polarisation has no plasmon up to 24 eV.", "For light polarised in the direction in which the crystal conducts best, the ε₂ of the transitions between bands is already over 1 at 0.3 eV, the lowest energy that is looked at, so no onset is given.", "At 633 nm, depending on the polarisation, the reflectance runs from 55 to 58%, a contrast of 2 points by the unrounded values.", "The absorption of a small sphere of it in water has no strong, clear peak between 0.5 and 5 eV, but rises to 63 μm² per μm³ by 5 eV. The sphere's plasmon needs ε₁ near −3.5 and a small ε₂.", "From 5.71 eV to 6.97 eV, ε₁ is negative for one polarisation and positive for another, and that is the widest of several such stretches. But to count as hyperbolic it has to be larger in size than ε₂ in both, and no such range is 0.05 eV wide. Within that stretch it comes nearest at 6.57 eV, where ε is −0.44 + 4.4i along b and 0.46 + 4.7i along c.", "The remaining notes are on the crystal's structure and ground state.", "Another structure of this formula, one from Alexandria in space group Immm, lies 14 meV per atom below the crystal."]}, "run_times": {"this_property": ["r²SCAN single point with independent-particle optics (11 atoms, 384 k-points, 181 bands, k·p interpolation between the k-points): 66 s on 16 vCPUs (AMD EPYC)."]}}